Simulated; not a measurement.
{"formula": "La2Ag3InAl4", "space_group": "P-4m2", "property": "plasma frequency and Fermi velocity", "method": {"name": "r²SCAN", "program": "The DFT code and BoltzTraP2 26.3.1", "known_error": "In our tests on 28 metals, its plasma frequencies missed the measured ones by 13% in the median and were mostly too high, most of all in the magnets Fe and FeSn, at 1.7 and 2.6 times the measured."}, "notes": ["BoltzTraP2 interpolated the bands from 243 irreducible k-points. The sums over the Fermi surface are at 300 K, without spin–orbit coupling. The plasma frequency is Drude's, unscreened. All electrons are taken to have one mean free path λ, which isn't calculated. Correlations that make electrons heavier are left out."], "structure": {"cell": {"a": 4.457, "c": 10.999}, "sites": [["La", "2g", 0, 0.5, 0.2557], ["Ag", "1a", 0, 0, 0], ["Ag", "2g", 0, 0.5, 0.6253], ["In", "1b", 0.5, 0.5, 0], ["Al", "1c", 0.5, 0.5, 0.5], ["Al", "1d", 0, 0, 0.5], ["Al", "2g", 0, 0.5, 0.8552]], "relaxed_in": "r²SCAN", "starting_structure": "a calculated one from the Alexandria database"}, "values": {"plasma_frequency_eV": 4.47, "rms_fermi_velocity_1e5_m_per_s": 6.55, "resistivity_times_mean_free_path_1e-16_ohm_m2": 16.9, "lowest_plasma_frequency_eV": 3.4, "highest_plasma_frequency_eV": 4.92, "resistivity_times_mean_free_path_along_best_axis_1e-16_ohm_m2": 14.0, "resistivity_times_mean_free_path_along_worst_axis_1e-16_ohm_m2": 29.0}, "ground_state": {"method": "r²SCAN", "program": "dft", "energy_above_hull_meV_per_atom": 28, "magnetic_order": "none"}, "notes_on_the_results": {"notes": ["The plasma frequency is 4.92 eV in the ab plane and 3.40 along c, with a root mean square of 4.47. On their own k-mesh, these sums have 0.39 states per eV and atom at the Fermi level.", "The resistivity times λ is 14.0 × 10⁻¹⁶ Ω m² in the ab plane and 29.0 along c, with a harmonic mean of 16.9."]}, "run_times": {"this_property": ["r²SCAN single point with band energies (10 atoms, 196 k-points, bands at 50 k-points): 23 s on 4 vCPUs (AMD EPYC).", "r²SCAN single point with band energies, 4 runs (10 atoms, 196 k-points): from 12 s (bands at 105 k-points) to 20 s (bands at 320 k-points) on 16 vCPUs (AMD EPYC), summing to 65 s.", "BoltzTraP2, band interpolation and Boltzmann transport, 3 runs (10 atoms, 5 bands): from 4 s (50 irreducible k-points) to 5 s (243 irreducible k-points) on 4 vCPUs (Intel Xeon), summing to 14 s.", "Together these used 20 vCPU-minutes."]}}